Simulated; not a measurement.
{"formula": "Y2Cu6Al", "space_group": "P-3m1", "property": "electric field gradients and quadrupole couplings", "method": {"name": "r²SCAN", "program": "dft", "known_error": "In our tests on 74 crystals, 83 quadrupole couplings of various elements lay typically 10% from the measured ones, and within 25% four times in five, though small ones can be far off."}, "notes": ["The gradients are for atoms at rest. Vzz is the tensor's principal value of largest size. A coupling is the size of eQVzz/h, for the isotope's tabulated quadrupole moment Q (Stone, IAEA, INDC(NDS)-0833, 2021)."], "caution": "Some of these results are doubtful; see the notes after them.", "values": {"sites": {"Y": {"Vzz_1e21_V_per_m2": -0.65, "asymmetry": 0.0}, "Cu": {"Vzz_1e21_V_per_m2": 1.78, "asymmetry": 0.58, "Vzz_axis": "at right angles to c", "isotope": "63Cu", "quadrupole_coupling_size_MHz": 9.47, "highest_NQR_line_MHz": 4.99}, "Al": {"Vzz_1e21_V_per_m2": 0.61, "asymmetry": 0.0, "isotope": "27Al", "quadrupole_coupling_size_MHz": 2.18, "highest_NQR_line_MHz": 0.653}}}, "structure": {"cell": {"a": 5.414, "c": 5.647}, "sites": [["Y", "2d", "1/3", "2/3", 0.1564], ["Cu", "6i", 0.1787, 0.8213, 0.6593], ["Al", "1a", 0, 0, 0]], "relaxed_in": "r²SCAN", "starting_structure": "a calculated one from the Alexandria database"}, "ground_state": {"method": "r²SCAN", "program": "dft", "energy_above_hull_meV_per_atom": 60, "magnetic_order": "none"}, "notes_on_the_results": {"notes": ["By Löwdin's projections, Cu's d orbitals hold 9.74 electrons, and dxy + dx²−y² − (dxz + dyz)/2 − dz² is +0.01, with z along the axis of Vzz. These counts move charge from anions to cations, so they compare only between sites with like neighbours, and to about 0.03 electron. A positive imbalance makes Vzz more positive, but uneven p orbitals, which aren't counted, often outweigh it.", "At Y and Al, a coarser mesh of k-points may change the gradient by up to a quarter, or by 0.04 × 10²¹ V/m² where it is small."]}, "run_times": {"this_property": ["r²SCAN single point with electric field gradients, 2 runs (9 atoms): 11 s (1,617 k-points) and 17 s (15×15×15 k-mesh) on 16 vCPUs (AMD EPYC).", "r²SCAN single point (9 atoms, 9×9×9 k-mesh): 20 s on 4 vCPUs (AMD EPYC).", "Together these used 8.8 vCPU-minutes."]}}